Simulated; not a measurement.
{"formula": "Sr3ScSn6", "space_group": "R-3c", "property": "Bader charges", "method": {"name": "r²SCAN, with Bader's analysis of the density", "program": "our DFT code", "known_error": "In our tests on over 100 crystals, our DFT code's and VASP's mean charges of an element differed by 0.01 e in the median, and by about 0.3 e at most, in perchlorates, where our DFT code's match a calculation with all the electrons."}, "notes": ["A Bader charge is not an oxidation state: in a salt it's usually smaller, and in an alloy it also counts how the atoms share the space.", "Our own script averages the atoms' charges, and gives any maximum of the density on a bond between two like atoms of a non-metal or metalloid to those atoms.", "Electrons between the atoms, as in an electride, count as an atom's unless the density has a maximum there.", "The values leave out spin–orbit coupling."], "values": {"mean_charges_e": {"Sr": 1.33, "Sc": 1.45, "Sn": -0.91}, "mean_basin_volumes_Å3": {"Sr": 20.3, "Sc": 14.2, "Sn": 37.9}}, "structure": {"cell": {"a": 12.818, "c": 12.753}, "sites": [["Sr", "18e", 0.4324, 0, 0.25], ["Sc", "6b", 0, 0, 0], ["Sn", "36f", 0.0644, 0.2081, 0.3461]], "relaxed_in": "r²SCAN", "starting_structure": "a calculated one from the Alexandria database"}, "ground_state": {"method": "r²SCAN", "program": "our DFT code", "energy_above_hull_meV_per_atom": 74, "magnetic_order": "none"}, "run_times": {"this_property": ["Our DFT code, r²SCAN single point with Bader charges (20 atoms, 160 k-points): 36 s on 16 vCPUs (Intel Xeon)."]}}